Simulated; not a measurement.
{"material": "amorphous Ti₀.₇Ca₀.₃O₁.₇ on Si₃Ge", "family": "amorphous insulators on silicon, germanium and other cubic channels", "design": {"channel": "Si3Ge", "host": "Ti", "guest": "Ca", "share": 0.3, "nitrogen": 0}, "what": "one periodic stack of amorphous Ti₀.₇Ca₀.₃O₁.₇ and Si₃Ge(001), with two interfaces", "formula": "Ca13Ti31Ge24O91Si64", "method": "A stack is periodic, with two abrupt interfaces on Si₃Ge(001), and has no native oxide, interlayer, hydrogen or fixed charge. The insulator has just enough extra anions to take the electrons of the faces' cut bonds. The channel is an unstrained, ordered cell of eight atoms, and not a random alloy. The insulator was melted and quenched between the faces by the learned potential PET-MAD, with every mass set to 25 u, under restraints that keep the channel whole, its back bonds free of anions, the anions apart and the film unpolarised. Then r²SCAN relaxed it for up to about eight steps at one k-point, with the channel's inner planes held, and lined up the two sides by the potentials at their atoms. The insulator's edges are medians over 6 cells of the glass alone, which PET-MAD quenched and r²SCAN relaxed. They are from PBE0 with 1/ε∞ of exact exchange, in one snapshot of PET-MAD's zero-point and 300 K vibrations. The channel's edges are HSE06's at r²SCAN's lattice, with the valence edge raised as spin–orbit coupling raises r²SCAN's. The code is our DFT code, but for the channel's lattice and spin–orbit shift and the glass's ε∞, which are VASP's.", "check_against_measurements": {"summary": "This method failed its check, against internal photoemission from one group on 12 channels and photoemission from seven groups on silicon. Between channels, a change in the insulator's conduction edge over the channel's valence edge was 0.68 eV off (root mean square), where 0.5 was allowed and predicting no change gives 0.70. A change of insulator was 0.69 eV off for electrons, against 0.64, and 0.87 for holes, against 0.92. Without silica, both were about twice as far off as predicting no change. Against internal photoemission, the conduction edges of insulators other than silica lay 0.5 eV too low on silicon, on average, and 0.5 eV too high on germanium. Barriers for holes were 0.7 eV too high on average, and Al₂O₃'s and HfO₂'s on silicon 0.9 to 2.3 eV too high. Nine of the alloy channels weren't compared, SiGe among them. The channel's gap, which the barrier for electrons subtracts, is unchecked, as are the density, the permittivity and the bonds.", "properties": {}}, "caveats": ["The potential feels no long-range field, and it sets where the ions near the interface end up, and so the interface's dipole. Melting eight pairs again in r²SCAN moved their mean barriers by up to 0.7 eV, and the standard errors leave that out.", "A stack has a gap if r²SCAN gives it over 0.3 eV at its one k-point. The others are averaged in, and the mean is unsound if they are the majority.", "By our own rule, a cell is partly crystallised if its cations' strongest Bragg peak is over half a perfect crystal's. Glassy ones have 0.15 to 0.4 of it, and some lie between.", "The hybrid's gaps of these glasses can miss those of real films by about 2 eV either way. Silica's is 9.9 eV against a measured 8.9 (Afanas'ev and Stesmans, 2000)."], "against_photoemission": "This very pair wasn't compared. In the check's TiO₂ on Si, the barrier for holes is 1.13 eV above one group's measured value. This design may miss by another amount.", "this_stack": {"electron_barrier_ev": 0.953, "hole_barrier_ev": 3.238, "r2scan_gap_at_one_k_point_ev": 0.755}, "mean_of_all_stacks": {"electron_barrier_ev": 1.0, "hole_barrier_ev": 3.19, "percent_with_a_gap": 80.0}, "partly_crystallised": false, "strongest_bragg_peak_of_the_cations": 0.261, "mean_atom_of_the_channel_faces": {"bonds_to_insulator_anions": 2.0, "bonds_to_insulator_cations": 0.0, "bonds_along_the_face": 0.0, "share_with_under_four_bonds": 0.0}, "largest_force_left_ev_angstrom": 0.327, "quench_ps": 14.4, "structure_from_learned_potential": {"lattice_angstrom": [[10.99, 0.0, 0.0], [0.0, 10.99, 0.0], [0.0, 0.0, 31.188]], "sites_fractional": [["Si", 0.968, 0.9863, 0.4388], ["Si", 0.2727, 0.286, 0.4474], ["Si", 0.0115, 0.5242, 0.4445], ["Si", 0.2228, 0.7274, 0.4443], ["Si", 0.5247, 0.0286, 0.4443], ["Si", 0.7292, 0.2305, 0.4285], ["Si", 0.478, 0.494, 0.4439], ["Si", 0.7615, 0.7686, 0.4427], ["Ge", 0.1204, 0.3748, 0.4006], ["Si", 0.3742, 0.1341, 0.4028], ["Ge", 0.1216, 0.8758, 0.4004], ["Si", 0.3698, 0.6287, 0.3987], ["Ge", 0.612, 0.3826, 0.396], ["Si", 0.8732, 0.121, 0.3901], ["Ge", 0.6167, 0.8746, 0.3992], ["Si", 0.8719, 0.628, 0.3992], ["Si", 0.0018, 0.2519, 0.3523], ["Ge", 0.2524, 0.0033, 0.356], ["Si", 0.9988, 0.7497, 0.3536], ["Ge", 0.248, 0.5008, 0.3533], ["Si", 0.4947, 0.2478, 0.3528], ["Ge", 0.7439, 0.993, 0.3503], ["Si", 0.4953, 0.7488, 0.3539], ["Ge", 0.7506, 0.5018, 0.3533], ["Si", 0.1236, 0.1264, 0.3083], ["Si", 0.3764, 0.3736, 0.3083], ["Si", 0.1236, 0.6264, 0.3083], ["Si", 0.3764, 0.8736, 0.3083], ["Si", 0.6236, 0.1264, 0.3083], ["Si", 0.8764, 0.3736, 0.3083], ["Si", 0.6236, 0.6264, 0.3083], ["Si", 0.8764, 0.8736, 0.3083], ["Si", 0.9986, 0.0014, 0.2653], ["Si", 0.2514, 0.2486, 0.2653], ["Si", 0.9986, 0.5014, 0.2653], ["Si", 0.2514, 0.7486, 0.2653], ["Si", 0.4986, 0.0014, 0.2653], ["Si", 0.7514, 0.2486, 0.2653], ["Si", 0.4986, 0.5014, 0.2653], ["Si", 0.7514, 0.7486, 0.2653], ["Ge", 0.1236, 0.3736, 0.2212], ["Si", 0.3764, 0.1264, 0.2212], ["Ge", 0.1236, 0.8736, 0.2212], ["Si", 0.3764, 0.6264, 0.2212], ["Ge", 0.6236, 0.3736, 0.2212], ["Si", 0.8764, 0.1264, 0.2212], ["Ge", 0.6236, 0.8736, 0.2212], ["Si", 0.8764, 0.6264, 0.2212], ["Si", 0.9986, 0.2486, 0.1762], ["Ge", 0.2514, 0.0014, 0.1762], ["Si", 0.9986, 0.7486, 0.1762], ["Ge", 0.2514, 0.5014, 0.1762], ["Si", 0.4986, 0.2486, 0.1762], ["Ge", 0.7514, 0.0014, 0.1762], ["Si", 0.4986, 0.7486, 0.1762], ["Ge", 0.7514, 0.5014, 0.1762], ["Si", 0.1236, 0.1264, 0.1321], ["Si", 0.3764, 0.3736, 0.1321], ["Si", 0.1236, 0.6264, 0.1321], ["Si", 0.3764, 0.8736, 0.1321], ["Si", 0.6236, 0.1264, 0.1321], ["Si", 0.8764, 0.3736, 0.1321], ["Si", 0.6236, 0.6264, 0.1321], ["Si", 0.8764, 0.8736, 0.1321], ["Si", 0.9989, 0.9988, 0.0897], ["Si", 0.2511, 0.2516, 0.088], ["Si", 0.9948, 0.5019, 0.0881], ["Si", 0.2533, 0.7499, 0.0896], ["Si", 0.4953, 0.0028, 0.0887], ["Si", 0.7536, 0.2501, 0.0888], ["Si", 0.5024, 0.4985, 0.088], ["Si", 0.7492, 0.7525, 0.0898], ["Ge", 0.1115, 0.366, 0.044], ["Si", 0.3883, 0.1402, 0.0434], ["Ge", 0.1239, 0.8729, 0.046], ["Si", 0.3835, 0.6326, 0.0461], ["Ge", 0.6291, 0.3709, 0.0424], ["Si", 0.8788, 0.1246, 0.0462], ["Ge", 0.613, 0.8656, 0.0462], ["Si", 0.8762, 0.6381, 0.0451], ["Si", 0.0139, 0.2176, 0.9974], ["Ge", 0.2396, 0.0231, 0.0065], ["Si", 0.0239, 0.7305, 0.0004], ["Ge", 0.239, 0.5123, 0.0085], ["Si", 0.5368, 0.2297, 0.9938], ["Ge", 0.7313, 0.0085, 0.0067], ["Si", 0.5165, 0.7322, 0.9953], ["Ge", 0.7362, 0.5289, 0.0002], ["O", 0.4851, 0.9858, 0.8827], ["O", 0.9845, 0.0406, 0.4861], ["O", 0.8151, 0.5006, 0.952], ["O", 0.467, 0.8003, 0.9535], ["Ti", 0.6336, 0.3945, 0.5919], ["Ca", 0.1717, 0.6156, 0.9162], ["Ca", 0.6178, 0.233, 0.886], ["Ti", 0.9074, 0.543, 0.5462], ["O", 0.6403, 0.0868, 0.6442], ["O", 0.1918, 0.81, 0.5901], ["O", 0.5755, 0.8274, 0.7277], ["Ti", 0.1041, 0.0341, 0.8635], ["Ti", 0.5474, 0.9611, 0.5488], ["O", 0.0898, 0.8857, 0.6586], ["O", 0.2147, 0.4021, 0.8065], ["O", 0.1205, 0.6219, 0.454], ["Ti", 0.7025, 0.2325, 0.6667], ["Ti", 0.8005, 0.4494, 0.7667], ["O", 0.5359, 0.2861, 0.6263], ["O", 0.0294, 0.1822, 0.8569], ["O", 0.6029, 0.6156, 0.9795], ["O", 0.765, 0.3535, 0.6295], ["O", 0.6788, 0.561, 0.7813], ["O", 0.868, 0.8762, 0.4476], ["O", 0.3769, 0.255, 0.8537], ["Ti", 0.2205, 0.7345, 0.763], ["O", 0.0243, 0.5063, 0.8796], ["O", 0.2891, 0.4877, 0.9566], ["O", 0.4455, 0.4839, 0.6901], ["O", 0.4594, 0.3201, 0.7721], ["Ca", 0.9246, 0.7884, 0.8045], ["O", 0.3773, 0.3888, 0.4569], ["O", 0.7641, 0.5698, 0.8641], ["O", 0.8764, 0.128, 0.6273], ["O", 0.2945, 0.6099, 0.7389], ["O", 0.5675, 0.1301, 0.8229], ["O", 0.1431, 0.6548, 0.8139], ["O", 0.21, 0.2602, 0.4928], ["O", 0.2976, 0.7666, 0.8894], ["Ti", 0.2987, 0.7554, 0.5486], ["O", 0.6683, 0.8827, 0.5861], ["O", 0.9785, 0.449, 0.5854], ["Ca", 0.6698, 0.9295, 0.8571], ["O", 0.0698, 0.223, 0.5667], ["O", 0.8284, 0.7591, 0.7307], ["O", 0.4489, 0.5566, 0.8039], ["O", 0.2724, 0.8579, 0.7181], ["Ti", 0.6131, 0.2071, 0.7718], ["O", 0.0087, 0.0119, 0.9124], ["O", 0.6034, 0.2858, 0.7105], ["O", 0.9365, 0.7162, 0.6481], ["O", 0.7313, 0.7464, 0.4926], ["Ti", 0.8987, 0.8884, 0.923], ["O", 0.6294, 0.1378, 0.4538], ["O", 0.3433, 0.7867, 0.799], ["O", 0.5398, 0.531, 0.6007], ["Ti", 0.3803, 0.5615, 0.6175], ["O", 0.963, 0.4794, 0.4918], ["O", 0.2892, 0.9665, 0.9574], ["O", 0.6986, 0.0512, 0.5341], ["O", 0.9166, 0.9218, 0.5911], ["O", 0.0665, 0.9411, 0.82], ["Ti", 0.436, 0.3337, 0.7132], ["O", 0.4944, 0.9743, 0.491], ["O", 0.5345, 0.6963, 0.8616], ["O", 0.8388, 0.2538, 0.5515], ["Ti", 0.9388, 0.0884, 0.686], ["Ca", 0.0004, 0.242, 0.4977], ["Ca", 0.6014, 0.6553, 0.5393], ["O", 0.7844, 0.9205, 0.9635], ["Ca", 0.5149, 0.6323, 0.7375], ["O", 0.1101, 0.1263, 0.6959], ["O", 0.5549, 0.4248, 0.8623], ["O", 0.2675, 0.0224, 0.8735], ["Ti", 0.7145, 0.902, 0.7391], ["O", 0.1251, 0.6256, 0.991], ["O", 0.961, 0.6995, 0.5575], ["Ti", 0.2576, 0.8517, 0.6579], ["Ti", 0.9529, 0.8135, 0.701], ["O", 0.045, 0.3102, 0.6496], ["O", 0.7504, 0.518, 0.5603], ["O", 0.2622, 0.7738, 0.4917], ["O", 0.8069, 0.4614, 0.7129], ["O", 0.1289, 0.1302, 0.989], ["O", 0.3193, 0.6812, 0.6536], ["O", 0.3206, 0.5275, 0.8691], ["Ti", 0.7112, 0.2118, 0.5198], ["Ca", 0.9236, 0.5039, 0.6581], ["O", 0.5118, 0.2978, 0.9495], ["O", 0.744, 0.8878, 0.7942], ["Ti", 0.0143, 0.7993, 0.6055], ["Ca", 0.1426, 0.0055, 0.7556], ["Ti", 0.6117, 0.5601, 0.8361], ["O", 0.8329, 0.198, 0.7041], ["O", 0.5973, 0.3118, 0.5425], ["Ti", 0.9502, 0.2695, 0.598], ["O", 0.7797, 0.0852, 0.8914], ["Ca", 0.4401, 0.9866, 0.7245], ["Ca", 0.2384, 0.3337, 0.5622], ["O", 0.8, 0.2747, 0.4717], ["O", 0.0927, 0.562, 0.6913], ["Ti", 0.2409, 0.5254, 0.6901], ["O", 0.8466, 0.8242, 0.8761], ["O", 0.2821, 0.2046, 0.6179], ["O", 0.9509, 0.4914, 0.7917], ["O", 0.4653, 0.0721, 0.5764], ["Ti", 0.0882, 0.5019, 0.8222], ["O", 0.2712, 0.4485, 0.63], ["O", 0.993, 0.7693, 0.9514], ["O", 0.8169, 0.9337, 0.6722], ["Ti", 0.4319, 0.1413, 0.6305], ["Ti", 0.765, 0.9835, 0.6199], ["Ti", 0.1882, 0.2492, 0.6679], ["O", 0.7392, 0.2991, 0.787], ["Ca", 0.4667, 0.4874, 0.9263], ["Ti", 0.3709, 0.4035, 0.8257], ["O", 0.3356, 0.0611, 0.7865], ["Ti", 0.395, 0.0937, 0.8377], ["O", 0.2478, 0.3572, 0.7092], ["O", 0.32, 0.5956, 0.5631], ["O", 0.9457, 0.9799, 0.7305], ["Ti", 0.9076, 0.1818, 0.8977], ["Ti", 0.3714, 0.9012, 0.9137], ["O", 0.9471, 0.2464, 0.953], ["O", 0.4509, 0.8124, 0.5556], ["Ca", 0.8518, 0.8966, 0.5239], ["O", 0.6365, 0.0632, 0.7424], ["O", 0.3666, 0.9698, 0.6491], ["O", 0.0647, 0.784, 0.7455], ["O", 0.8165, 0.3236, 0.8845], ["O", 0.6293, 0.1177, 0.9828], ["O", 0.5344, 0.5595, 0.4838], ["Ti", 0.8604, 0.4786, 0.8961], ["O", 0.3918, 0.1784, 0.69], ["Ti", 0.3757, 0.6791, 0.8432]]}, "structure_after_r2scan": {"lattice_angstrom": [[10.99, 0.0, 0.0], [0.0, 10.99, 0.0], [0.0, 0.0, 31.188]], "sites_fractional": [["Si", 0.9691, 0.9863, 0.4374], ["Si", 0.276, 0.2742, 0.4411], ["Si", 0.0157, 0.5216, 0.4438], ["Si", 0.2222, 0.7267, 0.4415], ["Si", 0.5263, 0.0297, 0.4425], ["Si", 0.7328, 0.2306, 0.4283], ["Si", 0.4752, 0.4867, 0.4424], ["Si", 0.7657, 0.7672, 0.4418], ["Ge", 0.1204, 0.3727, 0.3996], ["Si", 0.3799, 0.1297, 0.3987], ["Ge", 0.1218, 0.8766, 0.3992], ["Si", 0.3707, 0.6266, 0.3987], ["Ge", 0.6155, 0.3819, 0.3961], ["Si", 0.8738, 0.1212, 0.3896], ["Ge", 0.6169, 0.8718, 0.3999], ["Si", 0.874, 0.6251, 0.3993], ["Si", 0.0011, 0.2511, 0.3514], ["Ge", 0.2527, 0.002, 0.354], ["Si", 0.9982, 0.749, 0.3532], ["Ge", 0.2482, 0.501, 0.3527], ["Si", 0.4989, 0.2495, 0.3515], ["Ge", 0.7433, 0.992, 0.3503], ["Si", 0.4949, 0.7478, 0.3535], ["Ge", 0.7518, 0.5021, 0.3526], ["Si", 0.1236, 0.1264, 0.3083], ["Si", 0.3764, 0.3736, 0.3083], ["Si", 0.1236, 0.6264, 0.3083], ["Si", 0.3764, 0.8736, 0.3083], ["Si", 0.6236, 0.1264, 0.3083], ["Si", 0.8764, 0.3736, 0.3083], ["Si", 0.6236, 0.6264, 0.3083], ["Si", 0.8764, 0.8736, 0.3083], ["Si", 0.9986, 0.0014, 0.2653], ["Si", 0.2514, 0.2486, 0.2653], ["Si", 0.9986, 0.5014, 0.2653], ["Si", 0.2514, 0.7486, 0.2653], ["Si", 0.4986, 0.0014, 0.2653], ["Si", 0.7514, 0.2486, 0.2653], ["Si", 0.4986, 0.5014, 0.2653], ["Si", 0.7514, 0.7486, 0.2653], ["Ge", 0.1236, 0.3736, 0.2212], ["Si", 0.3764, 0.1264, 0.2212], ["Ge", 0.1236, 0.8736, 0.2212], ["Si", 0.3764, 0.6264, 0.2212], ["Ge", 0.6236, 0.3736, 0.2212], ["Si", 0.8764, 0.1264, 0.2212], ["Ge", 0.6236, 0.8736, 0.2212], ["Si", 0.8764, 0.6264, 0.2212], ["Si", 0.9986, 0.2486, 0.1762], ["Ge", 0.2514, 0.0014, 0.1762], ["Si", 0.9986, 0.7486, 0.1762], ["Ge", 0.2514, 0.5014, 0.1762], ["Si", 0.4986, 0.2486, 0.1762], ["Ge", 0.7514, 0.0014, 0.1762], ["Si", 0.4986, 0.7486, 0.1762], ["Ge", 0.7514, 0.5014, 0.1762], ["Si", 0.1236, 0.1264, 0.1321], ["Si", 0.3764, 0.3736, 0.1321], ["Si", 0.1236, 0.6264, 0.1321], ["Si", 0.3764, 0.8736, 0.1321], ["Si", 0.6236, 0.1264, 0.1321], ["Si", 0.8764, 0.3736, 0.1321], ["Si", 0.6236, 0.6264, 0.1321], ["Si", 0.8764, 0.8736, 0.1321], ["Si", 0.9996, 0.9978, 0.0896], ["Si", 0.2522, 0.2498, 0.0876], ["Si", 0.997, 0.4997, 0.0882], ["Si", 0.253, 0.7503, 0.0898], ["Si", 0.4963, 0.0015, 0.0885], ["Si", 0.7551, 0.2486, 0.0887], ["Si", 0.5036, 0.4978, 0.0884], ["Si", 0.7504, 0.7516, 0.0898], ["Ge", 0.1141, 0.3654, 0.0431], ["Si", 0.3885, 0.1365, 0.0423], ["Ge", 0.1245, 0.8721, 0.0453], ["Si", 0.3842, 0.6321, 0.0471], ["Ge", 0.6301, 0.3698, 0.0425], ["Si", 0.8807, 0.1233, 0.0455], ["Ge", 0.616, 0.866, 0.0458], ["Si", 0.8786, 0.636, 0.0454], ["Si", 0.0183, 0.2148, 0.9975], ["Ge", 0.2409, 0.0192, 0.0053], ["Si", 0.0266, 0.7266, 0.0009], ["Ge", 0.2431, 0.5122, 0.0089], ["Si", 0.5384, 0.2275, 0.9944], ["Ge", 0.7339, 0.0078, 0.0058], ["Si", 0.5192, 0.7276, 0.9972], ["Ge", 0.7404, 0.5258, 0.0011], ["O", 0.49, 0.9706, 0.8822], ["O", 0.9874, 0.0378, 0.4853], ["O", 0.8159, 0.498, 0.9515], ["O", 0.4683, 0.7908, 0.9542], ["Ti", 0.636, 0.379, 0.5929], ["Ca", 0.1796, 0.6082, 0.9166], ["Ca", 0.6218, 0.2254, 0.8881], ["Ti", 0.9178, 0.5248, 0.547], ["O", 0.6488, 0.0775, 0.6446], ["O", 0.2013, 0.8058, 0.5871], ["O", 0.5892, 0.808, 0.7273], ["Ti", 0.1079, 0.0303, 0.8639], ["Ti", 0.5504, 0.9554, 0.5466], ["O", 0.1052, 0.868, 0.6574], ["O", 0.2296, 0.383, 0.8083], ["O", 0.1217, 0.622, 0.4541], ["Ti", 0.7244, 0.217, 0.6685], ["Ti", 0.8148, 0.4299, 0.7683], ["O", 0.5376, 0.273, 0.6248], ["O", 0.0363, 0.1793, 0.8567], ["O", 0.6066, 0.6125, 0.9805], ["O", 0.7691, 0.3388, 0.6301], ["O", 0.6917, 0.5407, 0.7823], ["O", 0.8699, 0.8762, 0.4466], ["O", 0.3968, 0.2421, 0.8554], ["Ti", 0.233, 0.7145, 0.7616], ["O", 0.0347, 0.4965, 0.8804], ["O", 0.2977, 0.4883, 0.9572], ["O", 0.4673, 0.4634, 0.6938], ["O", 0.4794, 0.3021, 0.774], ["Ca", 0.9335, 0.7765, 0.8058], ["O", 0.3757, 0.3789, 0.4545], ["O", 0.7782, 0.5665, 0.863], ["O", 0.8867, 0.1085, 0.6288], ["O", 0.314, 0.5949, 0.7369], ["O", 0.5822, 0.1126, 0.8239], ["O", 0.1577, 0.6333, 0.8124], ["O", 0.2191, 0.2235, 0.4851], ["O", 0.3049, 0.7565, 0.8879], ["Ti", 0.3041, 0.7545, 0.544], ["O", 0.6699, 0.8829, 0.5866], ["O", 0.9833, 0.4235, 0.586], ["Ca", 0.6796, 0.9265, 0.856], ["O", 0.0928, 0.2019, 0.5653], ["O", 0.8462, 0.7453, 0.7331], ["O", 0.4595, 0.5429, 0.8042], ["O", 0.286, 0.8381, 0.7166], ["Ti", 0.6277, 0.1879, 0.773], ["O", 0.0137, 0.0096, 0.9127], ["O", 0.6228, 0.2685, 0.7109], ["O", 0.9535, 0.6985, 0.6495], ["O", 0.7369, 0.7442, 0.4921], ["Ti", 0.9012, 0.8868, 0.9236], ["O", 0.6327, 0.1367, 0.4526], ["O", 0.3516, 0.7729, 0.7978], ["O", 0.5375, 0.5159, 0.5961], ["Ti", 0.3752, 0.5483, 0.6083], ["O", 0.9711, 0.4705, 0.4912], ["O", 0.287, 0.9577, 0.9558], ["O", 0.7026, 0.0357, 0.529], ["O", 0.9217, 0.9023, 0.5922], ["O", 0.0691, 0.9362, 0.8204], ["Ti", 0.4543, 0.3152, 0.7153], ["O", 0.4894, 0.9828, 0.49], ["O", 0.544, 0.6874, 0.8606], ["O", 0.8559, 0.2262, 0.5511], ["Ti", 0.9665, 0.0885, 0.6845], ["Ca", 0.013, 0.2384, 0.4963], ["Ca", 0.6106, 0.6416, 0.5364], ["O", 0.7796, 0.9199, 0.9609], ["Ca", 0.5334, 0.6125, 0.7381], ["O", 0.1369, 0.1129, 0.6974], ["O", 0.566, 0.4184, 0.8643], ["O", 0.2723, 0.0168, 0.872], ["Ti", 0.7268, 0.8856, 0.7375], ["O", 0.1276, 0.6226, 0.9898], ["O", 0.9747, 0.6783, 0.5597], ["Ti", 0.2735, 0.8333, 0.657], ["Ti", 0.9658, 0.8008, 0.701], ["O", 0.048, 0.2798, 0.651], ["O", 0.7604, 0.5047, 0.5599], ["O", 0.264, 0.7809, 0.4882], ["O", 0.8249, 0.4435, 0.7145], ["O", 0.1323, 0.1277, 0.9868], ["O", 0.3299, 0.6621, 0.65], ["O", 0.3316, 0.5161, 0.8697], ["Ti", 0.7245, 0.1972, 0.5189], ["Ca", 0.9402, 0.4841, 0.6588], ["O", 0.5144, 0.295, 0.9496], ["O", 0.7573, 0.8777, 0.7934], ["Ti", 0.0265, 0.7841, 0.6058], ["Ca", 0.1572, 0.9876, 0.7568], ["Ti", 0.624, 0.5506, 0.8372], ["O", 0.8542, 0.1875, 0.7059], ["O", 0.6102, 0.2947, 0.5431], ["Ti", 0.9711, 0.2493, 0.5957], ["O", 0.7869, 0.083, 0.891], ["Ca", 0.4527, 0.9641, 0.7264], ["Ca", 0.2988, 0.2017, 0.5506], ["O", 0.8063, 0.2706, 0.4718], ["O", 0.1139, 0.5352, 0.6908], ["Ti", 0.2645, 0.5074, 0.6881], ["O", 0.8548, 0.8219, 0.8758], ["O", 0.2968, 0.1769, 0.6221], ["O", 0.9666, 0.4684, 0.7926], ["O", 0.4643, 0.0683, 0.5738], ["Ti", 0.1017, 0.4821, 0.8238], ["O", 0.2846, 0.4302, 0.6291], ["O", 0.9926, 0.7676, 0.9521], ["O", 0.8131, 0.9088, 0.6743], ["Ti", 0.456, 0.1203, 0.635], ["Ti", 0.7729, 0.9657, 0.6225], ["Ti", 0.2031, 0.2374, 0.6666], ["O", 0.7556, 0.2788, 0.7873], ["Ca", 0.4771, 0.4863, 0.9289], ["Ti", 0.3851, 0.3918, 0.8283], ["O", 0.3508, 0.0466, 0.7865], ["Ti", 0.4052, 0.0799, 0.8386], ["O", 0.2712, 0.3385, 0.7077], ["O", 0.3157, 0.5938, 0.5563], ["O", 0.9665, 0.9694, 0.725], ["Ti", 0.9142, 0.1796, 0.8979], ["Ti", 0.3766, 0.8886, 0.9146], ["O", 0.9515, 0.2459, 0.9527], ["O", 0.4603, 0.8046, 0.5512], ["Ca", 0.8614, 0.8924, 0.523], ["O", 0.6489, 0.0458, 0.7417], ["O", 0.3878, 0.9459, 0.6484], ["O", 0.0783, 0.7725, 0.7459], ["O", 0.8229, 0.3211, 0.8836], ["O", 0.6323, 0.1173, 0.9818], ["O", 0.5328, 0.5468, 0.4833], ["Ti", 0.8691, 0.4736, 0.8969], ["O", 0.42, 0.1533, 0.692], ["Ti", 0.3854, 0.6669, 0.8425]]}, "definitions": "The barrier for holes is the channel's valence edge less the insulator's, and that for electrons is the insulator's conduction edge less the channel's. By our own rule, the glass's valence edge passes over one filled level for every 20 anions, which in oxides usually puts it 0.2 to 0.7 eV under the highest, and with nitrogen can put it further. Its conduction edge passes over up to as many empty levels that are spread over fewer than ten atoms.", "run_times": ["r²SCAN and HSE06 on the channel's crystal in our DFT code (8 atoms): 120 s on 16 vCPUs (Intel Xeon).", "melt, quench and vibrations of the glass with PET-MAD, 6 runs (108 atoms): 1,785 to 2,761 s each on 4 vCPUs (AMD EPYC).", "r²SCAN relaxation of the glass in our DFT code, 6 runs (108 atoms): 298 to 961 s each on 16 vCPUs (Intel Xeon).", "levels of the glass in our DFT code, once with HSE06 and twice with dielectric-dependent PBE0, 6 runs (108 atoms): 415 to 753 s each on 16 vCPUs (Intel Xeon).", "melt and quench of the insulator on the channel with PET-MAD, 10 runs (223 atoms): 451 to 1,627 s each on 16 vCPUs (AMD EPYC, Intel Xeon).", "r²SCAN relaxation of the stack in our DFT code, 10 runs (223 atoms): 188 to 380 s each on 16 vCPUs (AMD EPYC, Intel Xeon)."]}